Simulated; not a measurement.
{"formula": "CsCe2Br7", "space_group": "Pnma", "property": "effective masses", "method": {"name": "r²SCAN+U without spin–orbit coupling or phonons, as the bare bands' conductivity masses, averaged over each edge's carriers at 300 K", "program": "The DFT code and BoltzTraP2 26.3.1"}, "notes": ["A carrier's mass is the harmonic mean over directions.", "The distance to the next band is the least at one k-point, among the states within 0.1 eV of the edge.", "A density-of-states mass is that of one band with both spins which would hold as many carriers.", "The moments are held in their order, which a real crystal may have lost at 300 K. Another order, even of nearly the same energy, can halve or double a heavy mass.", "Values are capped at 50 mₑ. A heavier mass is only rough, and the interpolation's noise can make it far too light.", "These masses can depend strongly on the U, and with the same U two codes differed by a quarter in one of our tests. Real carriers in such a crystal may hop as small polarons, which are left out.", "The remaining notes are on the crystal's structure and ground state.", "In our tests on UO₂, CeO₂ and CeF₃, the gap in r²SCAN+U was about 1 to 3 eV too narrow (against the measured gaps in Chen and Kaltsoyannis, J. Phys. Chem. C 126, 11426, 2022; Lukens et al., Chemical Science, 2023; and Itoh et al., Journal of Luminescence, 2009).", "r²SCAN+U can choose the wrong magnetic order, or give one to a crystal that really has none."], "caution": "Some of these results are doubtful; see the notes after them.", "values": {"electron_mass_mₑ": "over 50", "electron_masses_by_direction_mₑ": {"along c": "over 50", "along b": "over 50", "along a": "over 50"}, "electron_density_of_states_mass_mₑ": 19, "effective_density_of_conduction_states_at_300_K_per_cm3": 2e+21, "conduction_bottom_at": "Γ", "distance_to_the_next_conduction_band_of_its_spin_eV": 0.0, "distance_to_the_conduction_bottom_of_the_other_spin_eV": 0.86, "hole_mass_mₑ": "over 50", "hole_masses_by_direction_mₑ": {"along b": "over 50", "along c": "over 50", "along a": "over 50"}, "hole_density_of_states_mass_mₑ": 14, "effective_density_of_valence_states_at_300_K_per_cm3": 1.4e+21, "valence_top_at": "Γ", "distance_to_the_next_valence_band_of_its_spin_eV": 0.0, "distance_to_the_valence_top_of_the_other_spin_eV": 1.17}, "structure": {"cell": {"a": 14.091, "b": 7.636, "c": 13.926}, "sites": [["Cs", "4c", 0.0494, 0.25, 0.192], ["Ce", "4c", 0.2372, 0.25, 0.5381], ["Ce", "4c", 0.251, 0.25, 0.8397], ["Br", "4c", 0.3988, 0.25, 0.6849], ["Br", "8d", 0.1152, 0.0099, 0.4195], ["Br", "8d", 0.1275, 0.01, 0.9579], ["Br", "8d", 0.1742, 0.0035, 0.691]], "relaxed_in": "r²SCAN+U (U = 1 eV on Ce)", "starting_structure": "a measured one from the Crystallography Open Database"}, "ground_state": {"method": "r²SCAN+U", "program": "dft", "energy_above_hull_meV_per_atom": 0, "magnetic_order": "ferromagnetic", "kind_of_order_is_decided_in_this_method": false}, "notes_on_the_results": {"notes": ["Electrons, whose edge lies at Γ: 130 mₑ along c, 240 along b and 2200 along a, with a harmonic mean of 250. Their density-of-states mass, that of one band with both spins which would hold as many carriers as all their valleys do, is 18.8 mₑ. Two bands of one spin meet at the edge, to within 5 meV. The other spin's edge lies about 0.86 eV higher.", "Holes, whose edge lies at Γ: 230 mₑ along b, 250 along c and 390 along a, with a harmonic mean of 280. Their density-of-states mass, that of one band with both spins which would hold as many carriers as all their valleys do, is 14.4 mₑ. At the edge's own wavevector, the next band of its spin lies 0.02 eV lower. Among the states within 0.1 eV of the edge, that vertical distance falls to zero. The other spin's edge lies about 1.17 eV lower.", "The gap of these bands, 1.91 eV, is well under HSE06's, 4.34, so their edges may be other states than the real ones, or have other shapes.", "The conduction band may be cerium's 4f, which r²SCAN misplaces.", "The interpolation failed our checks on a uniform k-mesh of 54 points, so these masses are from one of 90, with any finer points near the band edges.", "A check of the slopes at some points suggests that the interpolation makes the electrons about 8% too heavy.", "A check of the slopes at some points suggests that the interpolation makes the holes about 8% too light.", "The remaining notes are on the crystal's structure and ground state.", "The magnetic order is undecided, since the lowest states are too close to rank with confidence."], "on_the_method": {"known_error": "We have no test on magnets or on bands as narrow as its electrons' and holes', whose masses depend strongly on the functional and the U, and whose real carriers often hop as small polarons."}}, "run_times": {"this_property": ["r²SCAN+U single point with band energies, 12 runs (40 atoms, 24 k-points, spin-polarised): from 4.6 min (bands at 16 k-points) to 20 min (bands at 160 k-points) on 16 vCPUs (AMD EPYC), summing to 2.7 h.", "BoltzTraP2, band interpolation and Boltzmann transport, 2 runs (40 atoms, 32 bands): 4 s (16 irreducible k-points) and 5 s (41 irreducible k-points) on 4 vCPUs (AMD EPYC).", "Together these used 43 vCPU-hours."]}}